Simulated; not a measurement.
{"formula": "CaSn(SO4)2", "space_group": "P-3m1", "property": "Mössbauer parameters", "of": {"nucleus": "119Sn"}, "method": {"name": "r²SCAN", "program": "dft", "known_error": "In our tests its isomer shifts missed 27 measured ones by 0.12 mm/s on average, and its splittings were typically a quarter off, and too large for tin(II)."}, "notes": ["The parameters are for atoms at rest. Velocities are for the γ ray of 23.87 keV. The splitting has the sign of eQVzz, for the excited level's tabulated quadrupole moment Q of −132 mb (Stone, IAEA, INDC(NDS)-0833, 2021).", "The isomer shift is against CaSnO₃ or SnO₂, from the density at the nucleus by a straight line that is fitted to the measured shifts of 27 sites. How well it ranks similar crystals hasn't been tested.", "Spin–orbit coupling is left out, which can move the gradients at and beside Sn. In our tests it moved some heavy elements' by next to nothing, and Bi's in Bi₂Se₃ by over half.", "The remaining notes are on the crystal's structure and ground state.", "The gap in r²SCAN is typically 20 to 30% too narrow, by our tests."], "structure": {"cell": {"a": 5.252, "c": 7.446}, "sites": [["Ca", "1a", 0, 0, 0], ["Sn", "1b", 0, 0, 0.5], ["S", "2d", "1/3", "2/3", 0.1841], ["O", "2d", "1/3", "2/3", 0.9878], ["O", "6i", 0.1792, 0.8208, 0.2511]], "relaxed_in": "r²SCAN", "starting_structure": "a calculated one from the Alexandria database"}, "values": {"sites": {"Sn": {"isomer_shift_mm_per_s": 4.63, "quadrupole_splitting_mm_per_s": 0.31, "Vzz_1e21_V_per_m2": -3.74, "asymmetry": 0, "Vzz_axis": "along c"}}}, "ground_state": {"method": "r²SCAN", "program": "dft", "energy_above_hull_meV_per_atom": 130, "magnetic_order": "none"}, "notes_on_the_results": {"notes": ["By Löwdin's projections, Sn's valence shell holds 1.93 s and 0.93 p electrons, of which the p orbital along the axis of Vzz holds 0.36 electrons, and the two across it 0.29 each on average. These counts move charge from anions to cations, so they compare only between sites with like neighbours, and to about 0.03 electron. In our tests an imbalance of under 0.2 electron followed the gradient poorly. In a few test crystals an s electron was worth about +3.6 mm/s of shift, and a p electron −0.4."]}, "run_times": {"this_property": ["r²SCAN single point with electric field gradients (12 atoms, 240 k-points): 6 s on 4 vCPUs (AMD EPYC).", "r²SCAN single point (12 atoms, 240 k-points): 11 s on 4 vCPUs (AMD EPYC).", "Together these used 68 vCPU-seconds."]}}